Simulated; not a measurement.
{"formula": "Sr4NiSb3O12", "space_group": "Im-3m", "property": "magnetocrystalline anisotropy and orbital moments", "method": {"name": "r²SCAN with spin–orbit coupling, by second variation with a local stand-in for r²SCAN's exchange–correlation kernel in the spins' response", "program": "dft", "known_error": "On 20 ferromagnetic metals in our tests, given their measured structures and orders, it had the measured easy direction for 15 and the anisotropy constant within a factor of two for 10, but another order can reverse its sign."}, "notes": ["The finest k-mesh has 1,536 points, with 148 empty bands and a smearing of 0.1 eV.", "By its cubic symmetry the crystal has no anisotropy of second order.", "The remaining notes are on the crystal's structure and ground state.", "r²SCAN+U can choose the wrong magnetic order, or give one to a crystal that really has none."], "caution": "The crystal's structure or ground state is in some doubt; see the notes after the results.", "structure": {"cell": {"a": 8.088}, "sites": [["Sr", "8c", 0.25, 0.25, 0.25], ["Ni", "2a", 0, 0, 0], ["Sb", "6b", 0, 0.5, 0.5], ["O", "12d", 0.25, 0, 0.5], ["O", "12e", 0.2577, 0, 0]], "relaxed_in": "r²SCAN+U (U = 2.4 eV on Ni)", "starting_structure": "a calculated one from the Alexandria database"}, "values": {"anisotropy_constant_MJ_per_m3": null}, "ground_state": {"method": "r²SCAN+U", "program": "dft", "energy_above_hull_meV_per_atom": 82, "magnetic_order": "ferromagnetic"}, "notes_on_the_results": {"notes": ["The cell in which it was calculated lacks the crystal's cubic symmetry, so the constant below is only that cell's error, and isn't given as a value.", "None of the figures below is given as a value, since it is an oxide or a halide that comes out as a metal, which is often false and then spoils the anisotropy.", "Spin–orbit coupling is added to the collinear state by second variation. In r²SCAN the spin moments within atomic spheres are Ni 1.54 μB. This calculation leaves out the U, so its moments and gap differ from the ground state's. The net spin moment gives μ₀M = 0.07 T.", "The easy axis comes out as a. Spins at right angles to it, along b, cost 0.0040 meV per magnetic atom more, so K = 0.0024 MJ/m³, to within about 0.0006 from the k-points and their smearing. The order has less symmetry than the crystal, and these directions are for one of its domains.", "Orbital moments within atomic spheres, in second variation, with the spins along a and then along b, and positive where parallel to the atom's spin: Ni 0.090 and 0.090 μB.", "The remaining notes are on the crystal's structure and ground state.", "The lowest calculated mixture of competing phases rests on the fitted energy of Ni, with which that metal's compounds are usually off by 0.1 eV for each of its atoms, and seldom by over 0.3. Alloys and other metal-rich compounds of Ni are left out in r²SCAN+U, and one of them might lower the mixture.", "The ground state's Fermi level lies about 1.8 eV above a gap of about 1.4 eV, with 1 electron between them for every 20 atoms.", "The crystal comes out as a metal with its U, which suits insulators: a U favours moments, and an order of charges or orbitals that would open a gap can be missed."]}, "run_times": {"this_property": ["r²SCAN single point with force-theorem magnetic anisotropy, 2 runs (20 atoms, 192 k-points, spin-polarised): 34 s and 1.9 min (1,536-point k-mesh for the non-self-consistent bands) on 16 vCPUs (AMD EPYC).", "pymatgen, Ewald sums of magnetic dipoles: 1 s on 4 vCPUs (Intel Xeon).", "Together these used 40 vCPU-minutes."]}}